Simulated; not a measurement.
{"formula": "Ti3CSe3", "space_group": "P2_1/m", "property": "electric field gradients and quadrupole couplings", "method": {"name": "r²SCAN", "program": "dft", "known_error": "In our tests on 74 crystals, 83 quadrupole couplings of various elements lay typically 10% from the measured ones, and within 25% four times in five, though small ones can be far off."}, "notes": ["The gradients are for atoms at rest. Vzz is the tensor's principal value of largest size. A coupling is the size of eQVzz/h, for the isotope's tabulated quadrupole moment Q (Stone, IAEA, INDC(NDS)-0833, 2021). A site's number counts its element's sites in the structure's order."], "caution": "Some of these results are doubtful; see the notes after them.", "structure": {"cell": {"a": 7.152, "b": 3.372, "c": 9.93, "beta": 91.09}, "sites": [["Ti", "2e", 0.0948, 0.25, 0.3961], ["Ti", "2e", 0.114, 0.25, 0.8294], ["Ti", "2e", 0.6925, 0.25, 0.3818], ["C", "2e", 0.1145, 0.25, 0.6174], ["Se", "2e", 0.1369, 0.25, 0.1307], ["Se", "2e", 0.6224, 0.25, 0.6254], ["Se", "2e", 0.6304, 0.25, 0.1335]], "relaxed_in": "r²SCAN", "starting_structure": "a calculated one from the Alexandria database"}, "values": {"sites": {"Ti1": {"Vzz_1e21_V_per_m2": -1.76, "asymmetry": 0.08, "Vzz_axis": "towards a neighbouring C", "isotope": "49Ti", "quadrupole_coupling_size_MHz": 10.5, "highest_NQR_line_MHz": 2.25}, "Ti2": {"Vzz_1e21_V_per_m2": 3.09, "asymmetry": 0.67, "Vzz_axis": "towards a neighbouring C", "isotope": "49Ti", "quadrupole_coupling_size_MHz": 18.5, "highest_NQR_line_MHz": 3.77}, "Ti3": {"Vzz_1e21_V_per_m2": -4.34, "asymmetry": 0.17, "Vzz_axis": "along c", "isotope": "49Ti", "quadrupole_coupling_size_MHz": 25.9, "highest_NQR_line_MHz": 5.54}, "C": {"Vzz_1e21_V_per_m2": -0.43, "asymmetry": 0.29}, "Se1": {"Vzz_1e21_V_per_m2": 9.92, "asymmetry": 0.48}, "Se2": {"Vzz_1e21_V_per_m2": -10.1, "asymmetry": 0.51}, "Se3": {"Vzz_1e21_V_per_m2": -3.27, "asymmetry": 0.66}}}, "ground_state": {"method": "r²SCAN", "program": "dft", "energy_above_hull_meV_per_atom": 32, "magnetic_order": "none"}, "notes_on_the_results": {"notes": ["At C, Se1, Se2 and Se3, a coarser mesh of k-points may change the gradient by up to a quarter, or by 0.04 × 10²¹ V/m² where it is small."]}, "run_times": {"this_property": ["r²SCAN single point with electric field gradients, 2 runs (14 atoms): 17 s (400 k-points) and 34 s (810 k-points) on 16 vCPUs (AMD EPYC)."]}}